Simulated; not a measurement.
{"formula": "Ba4In2O7", "space_group": "Cmcm", "property": "surface energy and band edges", "of": {"face": "(1 1 0)", "termination": "O, with Ba at 0.09 Å, InO2 at 0.44 Å and Ba at 0.86 Å beneath it as cut"}, "method": {"name": "r²SCAN+rVV10 on a slab", "program": "dft"}, "notes": ["The cut breaks 19.0 Ba–O (2.49 to 3.00 Å) and 4.8 In–O (2.09 Å) bonds per nm², for the two new faces together.", "The slab is bare and stoichiometric. A learned potential (PET-OMat) chose its cut and starting positions, from which r²SCAN+rVV10 relaxed it, with its middle held.", "The remaining notes are on the crystal's structure and ground state.", "The gap of an oxide of Zn, Cd, In or tetravalent Sn in r²SCAN+rVV10 is often half the real one."], "caution": "Some of these results are doubtful; see the notes after them.", "structure": {"cell": {"a": 5.9, "b": 27.827, "c": 5.913}, "sites": [["Ba", "4c", 0, 0.0483, 0.25], ["Ba", "4c", 0, 0.1857, 0.25], ["Ba", "4c", 0, 0.3135, 0.25], ["Ba", "4c", 0, 0.4473, 0.25], ["In", "4c", 0, 0.611, 0.25], ["In", "4c", 0, 0.8754, 0.25], ["O", "4c", 0, 0.5369, 0.25], ["O", "4c", 0, 0.7941, 0.25], ["O", "4c", 0, 0.9545, 0.25], ["O", "16h", 0.2429, 0.3714, 0.5068]], "relaxed_in": "r²SCAN+rVV10", "starting_structure": "a calculated one from the Alexandria database", "slab": {"atoms": 156, "thickness_A": 17.3, "surface_cell": {"a": 11.83, "b": 14.22, "gamma": 90.0}}}, "values": {"surface_energy_J_per_m2": null, "ionisation_energy_eV": null, "electron_affinity_eV": null}, "ground_state": {"method": "r²SCAN+rVV10", "program": "dft", "energy_above_hull_meV_per_atom": 89, "magnetic_order": "none"}, "notes_on_the_results": {"notes": ["More than 3.5 Å below the face, neighbouring atoms move 0.7 Å against each other as the slab relaxes, so it may no longer be a piece of this crystal. So its figures are unreliable, and none is given as a value.", "The remaining notes are on the crystal's structure and ground state.", "Learned potentials relaxed some other structures of this formula and put them higher, and DFT didn't calculate them, so one may still be lower."], "on_the_method": {"known_error": "None applies, since it gives no value."}}, "run_times": {"this_property": ["The learned potential PET-OMat, first guess at the structure, which DFT may not use (26 atoms): 9 s on 4 vCPUs (AMD EPYC).", "The learned potential PET-OMat, screening and relaxations of candidate slabs, 5 runs: from 3.1 min (at most 200 atoms, 1 face) to 13 min (at most 128 atoms, 14 faces) on 16 vCPUs (AMD EPYC), summing to 37 min.", "r²SCAN+rVV10 relaxation in a fixed cell, 8 runs (cell with vacuum): from 64 s (104 atoms, 2 k-points, 7 steps) to 10 min (104 atoms, 4 k-points, 28 steps) on 16 vCPUs (AMD EPYC), summing to 35 min.", "r²SCAN+rVV10 single point, 19 runs: from 19 s (52 atoms, 20 k-points) to 15 min (156 atoms, 20 k-points, cell with vacuum) on 16 vCPUs (AMD EPYC), summing to 45 min.", "r²SCAN+rVV10 single point (26 atoms, 40 k-points): 32 s on 4 vCPUs (AMD EPYC).", "r²SCAN+rVV10 single point with band energies, 4 runs (156 atoms, cell with vacuum): from 4.7 min (6 k-points, bands at 14 k-points) to 10 min (4 k-points, bands at 14 k-points) on 16 vCPUs (AMD EPYC), summing to 28 min.", "r²SCAN+rVV10 single point with band energies, 2 runs (26 atoms, bands at 1 k-point): 22 s (20 k-points) and 23 s (36 k-points) on 4 vCPUs (AMD EPYC).", "HSE06 single point with band energies (26 atoms, 36 k-points, bands at 2 k-points): 36 s on 32 vCPUs (AMD EPYC).", "HSE06 single point, 2 runs (104 atoms, cell with vacuum): 3.4 min (2 k-points) and 6.7 min (4 k-points) on 16 vCPUs (AMD EPYC).", "Together these used 42 vCPU-hours.", "These runs were for 6 cuts of its faces together."]}}